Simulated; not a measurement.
{"formula": "NiRh2O4", "space_group": "I4_1md", "property": "surface energy and band edges", "of": {"face": "(1 0 1)", "terminations": ["Ni, with 2 O at 0.67 Å beneath it as cut", "Rh, with Ni at 0.66 Å beneath it as cut"]}, "method": {"name": "r²SCAN+U (U = 2.4 eV on Ni) on a slab", "program": "dft"}, "notes": ["The slab's two sides differ, so its energy and stress are their means, and any pair of numbers is in the order of the terminations.", "In the slab, the orbitals that have a U started from the crystal's own filling. The free atoms were slightly shaken. The outer ions' other fillings weren't searched, and one may lie lower.", "The slab is bare and stoichiometric. A learned potential (PET-OMat) chose its cut and starting positions, from which r²SCAN+U relaxed it, with its middle held.", "The remaining notes are on the crystal's structure and ground state.", "In our tests on oxides of divalent Mn or Ni, the gap in r²SCAN with a U was mostly too narrow, by up to 1.8 eV.", "r²SCAN+U can choose the wrong magnetic order, or give one to a crystal that really has none.", "With a U, an order of the d orbitals can distort a crystal far more than it really does."], "caution": "Some of these results are doubtful; see the notes after them.", "values": {"mean_surface_energy_J_per_m2": null, "ionisation_energy_eV": null, "electron_affinity_eV": null}, "structure": {"cell": {"a": 6.106, "c": 8.269}, "sites": [["Ni", "4a", 0, 0, 0], ["Rh", "8b", 0, 0.2486, 0.6172], ["O", "8b", 0, 0.2196, 0.3685], ["O", "8b", 0, 0.2723, 0.8628]], "relaxed_in": "r²SCAN+U (U = 2.4 eV on Ni)", "starting_structure": "a calculated one from the Materials Project", "slab": {"atoms": 84, "thickness_A": 14.7, "surface_cell": {"a": 6.11, "b": 10.28, "gamma": 90.0}}}, "ground_state": {"method": "r²SCAN+U", "program": "dft", "energy_above_hull_meV_per_atom": 50, "magnetic_order": "antiferromagnetic"}, "notes_on_the_results": {"notes": ["Those differ slightly, which adds to the error of any difference between the runs, and can by itself fail a check.", "The slab, or the cell that it's set against, may not have kept the crystal's state of spins and orbitals, since the slab has under a quarter of that cell's gap. So its figures are unreliable, and none is given as a value.", "The cut breaks 9.6 Rh–O (2.06 Å) and 6.4 Ni–O (1.97 to 2.01 Å) bonds per nm², for the two new faces together.", "The remaining notes are on the crystal's structure and ground state.", "The crystal's relaxation began in space group I4_1/amd with 14 atoms in the primitive cell, and didn't keep that symmetry."], "on_the_method": {"known_error": "None applies, since it gives no value."}}, "run_times": {"this_property": ["The learned potential PET-OMat, first guess at the structure, which DFT may not use (28 atoms): 9 s on 4 vCPUs (Intel Xeon).", "The learned potential PET-OMat, screening and relaxations of candidate slabs, 4 runs: from 73 s (at most 96 atoms, 1 face) to 9.3 min (at most 184 atoms, 8 faces) on 16 vCPUs, summing to 17 min.", "r²SCAN+U single point, 17 runs (spin-polarised): from 77 s (56 atoms, 16 k-points, cell with vacuum) to 33 min (84 atoms, 81 k-points, cell with vacuum) on 16 vCPUs, summing to 3.3 h.", "r²SCAN+U single point, 3 runs (28 atoms, spin-polarised): from 20 s (48 k-points) to 37 s (54 k-points) on 4 vCPUs, summing to 85 s.", "r²SCAN+U single point, 4 runs (140 atoms, spin-polarised, cell with vacuum): from 17 min to 50 min (both of those: 54 k-points) on 32 vCPUs (AMD EPYC), summing to 2.5 h.", "r²SCAN+U relaxation in a fixed cell, with its SCF unconverged (84 atoms, 6 k-points, spin-polarised, cell with vacuum): 28 min on 16 vCPUs (Intel Xeon).", "r²SCAN+U relaxation in a fixed cell (84 atoms, 6 k-points, spin-polarised, cell with vacuum, 9 steps): 3.9 h on 32 vCPUs (AMD EPYC).", "r²SCAN+U relaxation in a fixed cell, 12 runs (spin-polarised): from 59 s (28 atoms, 40 k-points, 6 steps) to 24 min (84 atoms, 36 k-points, cell with vacuum, 6 steps) on 16 vCPUs, summing to 95 min.", "r²SCAN+U relaxation in a fixed cell (84 atoms, 24 k-points, spin-polarised, cell with vacuum, 6 steps): 24 s on one H100 GPU.", "r²SCAN+U relaxation in a fixed cell (140 atoms, 24 k-points, spin-polarised, cell with vacuum, 7 steps): 23 min on 32 vCPUs (AMD EPYC).", "HSE06 single point with band energies (28 atoms, 32 k-points, bands at 2 k-points, spin-polarised): 1.9 min on 16 vCPUs (AMD EPYC).", "r²SCAN+U single point with band energies (28 atoms, 32 k-points, bands at 1 k-point, spin-polarised): 33 s on 4 vCPUs (AMD EPYC).", "HSE06 single point, with its SCF unconverged (84 atoms, 8 k-points, spin-polarised, cell with vacuum): 40 min on 32 vCPUs (AMD EPYC).", "HSE06 single point, with its SCF unconverged (56 atoms, 16 k-points, spin-polarised, cell with vacuum): 55 min on 16 vCPUs (AMD EPYC).", "HSE06 single point, unfinished (84 atoms, 8 k-points, spin-polarised, cell with vacuum): 20 h on 32 vCPUs (AMD EPYC).", "HSE06 single point, unfinished (56 atoms, 16 k-points, spin-polarised, cell with vacuum): 20 h on 16 vCPUs (AMD EPYC).", "Together these used 1305 vCPU-hours and 24 s of an H100.", "These runs were for 6 cuts of its faces together."]}}